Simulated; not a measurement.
{"formula": "DyMgIn", "space_group": "P-62m", "property": "surface energy and work function", "of": {"face": "(0 0 0 1)", "terminations": ["Mg3In2, with Dy3In at 2.33 Å beneath it as cut", "Dy3In, with Mg3In2 at 2.33 Å beneath it as cut"]}, "method": {"name": "r²SCAN on a slab", "program": "our DFT code", "known_error": "In our r²SCAN tests, work functions were 0.2 eV too low on average and up to 0.7 (37 faces of 16 crystals), and five elements' mean surface energies within 21% of measurement; compounds' are untested."}, "notes": ["The surface stress is rough: in our test on one face of a metal, it went from 0.8 to 1.9 N/m with the mesh and the thickness.", "The cut breaks 18.5 Dy–Mg (3.36 to 3.66 Å), 12.3 Dy–In (3.22 Å) and 6.2 Mg–In (2.95 Å) bonds per nm², for the two new faces together.", "The slab's two sides differ, so its energy and stress are their means, and any pair of numbers is in the order of the terminations.", "The slab is bare and stoichiometric. A learned potential (PET-OMat) chose its cut and starting positions, from which r²SCAN relaxed it, with its middle held. A reconstruction may have been missed, and no other thickness was tried.", "The remaining notes are on the crystal's structure and ground state.", "Dy is calculated as trivalent, with its 4f electrons held in the core, so their moment and levels are left out. Its PAW file is pslibrary's, regenerated with an added f projector that was set by agreement with VASP."], "caution": "The crystal's structure or ground state is in some doubt; see the notes after the results.", "values": {"mean_surface_energy_J_per_m2": 1.31, "work_function_eV": [3.88, 3.55], "mean_tensile_surface_stress_averaged_over_directions_N_per_m": 0.5, "outer_atoms_move_out_from_slab_middle_A": [{"Mg": -0.03, "In": -0.15}, {"Dy": -0.12, "In": 0.25}]}, "structure": {"cell": {"a": 7.496, "c": 4.658}, "sites": [["Dy", "3f", 0.4348, 0, 0], ["Mg", "3g", 0.7587, 0, 0.5], ["In", "1a", 0, 0, 0], ["In", "2d", "1/3", "2/3", 0.5]], "relaxed_in": "r²SCAN", "starting_structure": "a calculated one from the Materials Project", "slab": {"atoms": 27, "thickness_A": 14.0, "surface_cell": {"a": 7.5, "b": 7.5, "gamma": 120.0}}}, "ground_state": {"method": "r²SCAN", "program": "our DFT code", "energy_above_hull_meV_per_atom": 0, "magnetic_order_without_4f_moments": "none"}, "notes_on_the_results": {"notes": ["The remaining notes are on the crystal's structure and ground state.", "Learned potentials relaxed some other structures of this formula and put them higher, and DFT didn't calculate them, so one may still be lower."]}, "run_times": {"this_property": ["The learned potential PET-OMat, first guess at the structure, which DFT may not use (9 atoms): 10 s on 4 vCPUs (AMD EPYC).", "The learned potential PET-OMat, screening and relaxations of candidate slabs, 3 runs (at most 112 atoms): from 26 s (1 face) to 3.0 min (11 faces) on 16 vCPUs, summing to 4.3 min.", "Our DFT code, r²SCAN relaxation in a fixed cell, 4 runs (cell with vacuum): from 30 s (27 atoms, 25 k-points, 4 steps) to 60 s (36 atoms, 25 k-points, 4 steps) on 16 vCPUs (AMD EPYC), summing to 2.6 min.", "Our DFT code, r²SCAN single point, 4 runs (cell with vacuum): from 30 s (18 atoms, 96 k-points) to 61 s (36 atoms, 49 k-points) on 16 vCPUs (AMD EPYC), summing to 3.0 min.", "Our DFT code, r²SCAN single point, 3 runs (9 atoms): from 38 s (896 k-points) to 2.1 min (960 k-points) on 4 vCPUs (AMD EPYC), summing to 4.8 min.", "Together these used 3.0 vCPU-hours.", "These runs were for 4 cuts of its faces together."]}}